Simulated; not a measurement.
{"formula": "GaPOSe3", "space_group": "P1", "property": "electronic permittivity and Born charges", "method": {"name": "HSE06 perturbation theory, with the ions held, on the structure from r²SCAN", "program": "dft", "known_error": "In our tests of HSE06 on 19 crystals without moments, the electronic permittivity was typically 2% from the measured one, and at worst 35% too low."}, "notes": ["The indices and the reflectance, at normal incidence, hold well below the gap and above the vibrations, and the polarisability is by Clausius and Mossotti's relation. A single permittivity is a mean over directions, and the single index and the reflectance follow from the mean electronic permittivity. The principal indices are listed lowest first, and the birefringence is their spread.", "Tensors have x along a and y in the plane of a and b, and a Born tensor is that of the atom at its site's listed position, with a row for each direction of the field. An element's sites are numbered in the structure's order.", "The structure's stability wasn't tested in HSE06.", "The remaining notes are on the crystal's structure and ground state.", "The gap in r²SCAN is typically 20 to 30% too narrow, by our tests."], "structure": {"cell": {"a": 5.493, "b": 6.012, "c": 5.871, "alpha": 120.26, "beta": 114.47, "gamma": 91.11}, "sites": [["Ga", "1a", 0, 0, 0], ["P", "1a", 0.7765, 0.2342, 0.4752], ["O", "1a", 0.8692, 0.0199, 0.2645], ["Se", "1a", 0.1396, 0.6033, 0.7884], ["Se", "1a", 0.4217, 0.3521, 0.2522], ["Se", "1a", 0.6294, 0.1032, 0.6981]], "relaxed_in": "r²SCAN", "starting_structure": "a calculated one from the Open Quantum Materials Database"}, "values": {"electronic_permittivity": 5.03, "refractive_index": 2.24, "principal_refractive_indices": [2.054, 2.294, 2.369], "birefringence": 0.315, "reflectance_below_the_gap": 0.147, "electronic_polarisability_Å3_per_formula_unit": 20.0, "electronic_permittivity_tensor": [[4.72, 0.04, 0.6], [0.04, 5.36, -0.25], [0.6, -0.25, 5.01]], "born_charges_e": [{"site": "Ga", "mean": 2.93, "tensor": [[2.93, 0.48, 0.05], [-1.13, 2.83, 0.06], [0.13, 0.29, 3.02]]}, {"site": "P", "mean": 3.05, "tensor": [[3.09, -0.7, 0.13], [1.59, 2.95, -0.14], [0.27, -0.28, 3.09]]}, {"site": "O", "mean": -2.48, "tensor": [[-3.08, 0.3, 1.33], [-0.14, -1.52, -0.08], [1.43, -0.27, -2.84]]}, {"site": "Se1", "mean": -1.21, "tensor": [[-0.8, -0.04, -0.46], [-0.15, -1.7, -0.59], [-0.55, -0.43, -1.13]]}, {"site": "Se2", "mean": -1.14, "tensor": [[-1.45, 0.03, -0.56], [-0.05, -0.79, 0.04], [-0.7, 0.04, -1.16]]}, {"site": "Se3", "mean": -1.15, "tensor": [[-0.69, -0.07, -0.49], [-0.11, -1.77, 0.7], [-0.57, 0.65, -0.98]]}]}, "ground_state": {"method": "r²SCAN", "program": "dft", "energy_above_hull_meV_per_atom": 96, "magnetic_order": "none"}, "run_times": {"this_property": ["HSE06 single point (6 atoms, 36 k-points): 8 s on 16 vCPUs (AMD EPYC).", "HSE06 DFPT permittivity and Born charges with their ground state (6 atoms, 36 k-points, further k-points of its own for the field's response): 2.4 min on 16 vCPUs (Intel Xeon).", "Together these used 41 vCPU-minutes."]}}